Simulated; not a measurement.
{"material": "SrHfO₃/KNbO₃ on Sr₀.₅Pb₀.₅HfO₃(001)", "family": "junctions of perovskite oxides", "design": {"substrate": "Sr0.5Pb0.5HfO3", "face": "001", "first": "SrHfO3", "second": "KNbO3"}, "junction": "SrHfO₃/KNbO₃ on Sr₀.₅Pb₀.₅HfO₃(001)", "structure": "perovskite", "substrate": "Sr₀.₅Pb₀.₅HfO₃", "face": "(001)", "method": {"program": "dft", "version": "0.2.0 for most permittivities and relaxations of superlattices", "settings": "PAW at 520 eV. Each layer is relaxed in r²SCAN as a strained bulk crystal. Its band edges are those of a dielectric-dependent hybrid, which is PBE0 with its share of exact exchange set once to the inverse of the layer's electronic permittivity in r²SCAN. r²SCAN adds the shifts from a finer k-mesh and from spin–orbit coupling. The potentials at the atoms of an r²SCAN superlattice line up the two layers, whose middles are held while the interfaces relax, and the barriers are the mean of its two interfaces'."}, "check_against_measurements": {"summary": "The barrier for holes was compared with five measured junctions (Schafranek et al., 2011; Treske et al., 2015; Baniecki et al., 2017; Kim et al., 2019; Hoffmann et al., 2026), which are too few for a verdict. Two of the five are photoemission values that their authors think 0.3 and 0.4 eV too small, and two more junctions were left out since laboratories disagree. Its mean error was 0.58 eV in a value, more than the measured values' mean size of 0.34 eV, and 0.43 eV in a change between two junctions, which beats predicting no change (0.73 eV) only through one of the five. Two barriers calculated as 1.1 eV were measured as 0.16 and 0.30 eV, and one calculated as −0.54 eV as 0.15 eV. HSE06, which hadn't been chosen beforehand, did better on the same five, with 0.37 eV in a value and 0.16 eV in a change. The barrier for electrons did worse than predicting no change, with a mean error of 1.2 eV on six junctions, whose values were derived from valence offsets and gaps, or from tunnelling fits that their authors call underestimates (Kim et al., 2017 and 2019; Cho et al., 2021). Alloys and the gaps are unchecked.", "properties": {"barrier for holes": {"bar": "missed, with too few cases, an error in a change of 0.43 eV, against a bar of 0.35 and 0.73 for predicting no change, and an error in a value of 0.58 eV, against a bar of 0.17", "least_change_taken_as_resolved": "0.75 eV"}}, "failed": {"barrier for electrons": "an error in a change of 0.83 eV, against a bar of 0.13 and 0.27 for predicting no change"}}, "warnings": "An alloy is one small ordered cell, the interfaces are undoped, and the atoms don't vibrate. Whether a layer could be grown, or would relax its strain, separate or take another structure, is untested. Each bulk layer keeps a centre of inversion, so a ferroelectric is calculated unpolarised. The superlattice's free planes can polarise. In five junctions with a titanate, barring their moves in the plane changed the r²SCAN line-up by up to 0.05 eV. Relaxed in the DFT code's r²SCAN, eleven alloys' lattice constants lay from 0.1% below to 0.8% above the interpolated ones, so an alloy's strains can be out by that much. Two B cations in equal amounts are in rock-salt order, whose gap may be far from a random alloy's. The layers share an AO plane at one interface and a BO₂ plane at the other, and the barriers are the mean of the two. Those planes leave no charge even where the cations' valences differ, so any electron gas is left out.", "definitions": "The barrier for electrons is the second layer's conduction edge less the first's, and that for holes is the first's valence edge less the second's. Of the four methods, the last is the result, and the only one that the check against measurements speaks of. The substrate only sets the lattice in the plane. Strain is positive under tension, against a lattice that in an alloy is interpolated linearly between calculated ones.", "barriers_from_the_first_layer_into_the_second_eV": {"r²SCAN": {"electrons": -2.674, "holes": -0.312}, "HSE06": {"electrons": -2.826, "holes": -0.373}, "dielectric-dependent hybrid": {"electrons": -3.018, "holes": -0.803}, "that hybrid with spin–orbit coupling": {"electrons": -2.986, "holes": -0.755}}, "calculated_alignment": "straddling (type I)", "layers": [{"material": "SrHfO₃", "is_an_ordered_model_of_an_alloy": false, "strains_along_the_cell_vectors_in_the_plane_percent": [0.29, 0.29], "principal_strains_in_the_plane_percent": [0.29, 0.29], "strain_along_the_growth_percent": -0.28, "mean_bonds_A": {"Hf–O": 2.084}, "mean_B_O_B_angles_degrees": {"in the plane": 158.4, "across the plane": 156.9}, "electronic_permittivity_r2scan": 4.08, "share_of_exact_exchange": 0.245, "orbitals_of_the_edges_r2scan": {"valence": {"O 2p": 0.98, "Hf 5p": 0.008, "Hf 4f": 0.009}, "conduction": {"O 2p": 0.022, "Hf 5d": 0.977}}, "gap_eV": {"r²SCAN": 4.773, "HSE06": 5.848, "dielectric-dependent hybrid": 6.552, "that hybrid with spin–orbit coupling": 6.438}, "structure_before_relaxing_A": {"symbols": ["O", "O", "O", "O", "O", "O", "O", "O", "O", "O", "O", "O", "Hf", "Hf", "Hf", "Hf", "Sr", "Sr", "Sr", "Sr"], "cell": [[5.797, 0.0, 0.0], [0.0, 5.797, 0.0], [0.0, 0.0, 8.159609]], "positions": [[1.304325, 1.594175, -0.203994], [4.202825, 1.304325, 0.203994], [1.594175, 4.492675, -0.203994], [4.492675, 4.202825, 0.203994], [0.289845, 0.0, 2.039902], [2.608655, 2.8985, 2.039902], [1.304325, 1.594175, 4.283799], [4.202825, 1.304325, 3.87581], [1.594175, 4.492675, 4.283799], [4.492675, 4.202825, 3.87581], [-0.289845, 0.0, 6.119707], [3.188345, 2.8985, 6.119707], [0.0, 0.0, 0.0], [2.8985, 2.8985, 0.0], [0.0, 0.0, 4.079805], [2.8985, 2.8985, 4.079805], [2.8985, 0.0, 2.039902], [0.0, 2.8985, 2.039902], [2.8985, 0.0, 6.119707], [0.0, 2.8985, 6.119707]]}, "structure_after_relaxing_A": {"symbols": ["O", "O", "O", "O", "O", "O", "O", "O", "O", "O", "O", "O", "Hf", "Hf", "Hf", "Hf", "Sr", "Sr", "Sr", "Sr"], "cell": [[5.797, 0.0, 0.0], [0.0, 5.797, 0.0], [0.0, 0.0, 8.150979]], "positions": [[1.272989, 1.626382, 7.850541], [4.171489, 1.272118, 0.300437], [1.625511, 4.524882, 7.850541], [4.524011, 4.170618, 0.300437], [0.407673, 0.085514, 2.037745], [2.490827, 2.984014, 2.037745], [1.272989, 1.626382, 4.375927], [4.171489, 1.272118, 3.775052], [1.625511, 4.524882, 4.375927], [4.524011, 4.170618, 3.775052], [5.389327, -0.085514, 6.113234], [3.306173, 2.812986, 6.113234], [0.0, 0.0, -0.0], [2.8985, 2.8985, -0.0], [0.0, 0.0, 4.075489], [2.8985, 2.8985, 4.075489], [2.930163, -0.144734, 2.037745], [-0.031663, 2.753766, 2.037745], [2.866837, 0.144734, 6.113234], [0.031663, 3.043234, 6.113234]]}}, {"material": "KNbO₃", "is_an_ordered_model_of_an_alloy": false, "strains_along_the_cell_vectors_in_the_plane_percent": [2.57, 2.57], "principal_strains_in_the_plane_percent": [2.57, 2.57], "strain_along_the_growth_percent": -0.91, "mean_bonds_A": {"Nb–O": 2.026}, "mean_B_O_B_angles_degrees": {"in the plane": 180.0, "across the plane": 180.0}, "electronic_permittivity_r2scan": 5.89, "share_of_exact_exchange": 0.17, "orbitals_of_the_edges_r2scan": {"valence": {"O 2p": 1.0}, "conduction": {"Nb 4d": 1.0}}, "gap_eV": {"r²SCAN": 1.786, "HSE06": 2.648, "dielectric-dependent hybrid": 2.731, "that hybrid with spin–orbit coupling": 2.697}, "structure_before_relaxing_A": {"symbols": ["O", "O", "O", "O", "O", "O", "O", "O", "O", "O", "O", "O", "Nb", "Nb", "Nb", "Nb", "K", "K", "K", "K"], "cell": [[5.797, 0.0, 0.0], [0.0, 5.797, 0.0], [0.0, 0.0, 7.871451]], "positions": [[1.304325, 1.594175, -0.196814], [4.202825, 1.304325, 0.196814], [1.594175, 4.492675, -0.196814], [4.492675, 4.202825, 0.196814], [0.289809, 0.0, 1.967863], [2.608691, 2.8985, 1.967863], [1.304325, 1.594175, 4.13254], [4.202825, 1.304325, 3.738911], [1.594175, 4.492675, 4.13254], [4.492675, 4.202825, 3.738911], [-0.289809, 0.0, 5.903588], [3.188309, 2.8985, 5.903588], [0.0, 0.0, 0.0], [2.8985, 2.8985, 0.0], [0.0, 0.0, 3.935725], [2.8985, 2.8985, 3.935725], [2.8985, 0.0, 1.967863], [0.0, 2.8985, 1.967863], [2.8985, 0.0, 5.903588], [0.0, 2.8985, 5.903588]]}, "structure_after_relaxing_A": {"symbols": ["O", "O", "O", "O", "O", "O", "O", "O", "O", "O", "O", "O", "Nb", "Nb", "Nb", "Nb", "K", "K", "K", "K"], "cell": [[5.797, 0.0, 0.0], [0.0, 5.797, 0.0], [0.0, 0.0, 7.919434]], "positions": [[1.449253, 1.449247, 7.919443], [4.347753, 1.449253, -9e-06], [1.449247, 4.347747, 7.919443], [4.347747, 4.347753, -9e-06], [-6e-06, -5.5e-05, 1.979859], [2.898506, 2.898445, 1.979859], [1.449253, 1.449247, 3.959709], [4.347753, 1.449253, 3.959726], [1.449247, 4.347747, 3.959709], [4.347747, 4.347753, 3.959726], [5.797006, 5.5e-05, 5.939576], [2.898494, 2.898555, 5.939576], [0.0, 0.0, 0.0], [2.8985, 2.8985, 0.0], [0.0, 0.0, 3.959717], [2.8985, 2.8985, 3.959717], [2.898486, -7.6e-05, 1.979859], [1.4e-05, 2.898424, 1.979859], [2.898514, 7.6e-05, 5.939576], [-1.4e-05, 2.898576, 5.939576]]}}], "superlattice": {"thicknesses_A": {"KNbO₃": 21.8, "SrHfO₃": 26.5}, "atoms_held": [1, 3, 6, 8, 11, 14, 17, 20, 23, 26, 29, 31, 34, 36, 39, 42, 45, 48, 51, 53, 56, 59, 63, 66, 70, 73, 76, 79, 82, 85, 89, 92, 95, 98, 102, 105, 108, 111, 115, 118], "structure_before_relaxing_A": {"symbols": ["O", "O", "O", "O", "O", "O", "O", "O", "O", "O", "O", "O", "O", "O", "O", "O", "O", "O", "O", "O", "O", "O", "O", "O", "O", "O", "O", "O", "O", "O", "O", "O", "O", "Nb", "Nb", "Nb", "Nb", "Nb", "Nb", "Nb", "Nb", "Nb", "Nb", "Nb", "K", "K", "K", "K", "K", "K", "K", "K", "K", "K", "K", "O", "O", "O", "O", "O", "O", "O", "O", "O", "O", "O", "O", "O", "O", "O", "O", "O", "O", "O", "O", "O", "O", "O", "O", "O", "O", "O", "O", "O", "O", "O", "O", "O", "O", "O", "O", "O", "O", "O", "Hf", "Hf", "Hf", "Hf", "Hf", "Hf", "Hf", "Hf", "Hf", "Hf", "Hf", "Hf", "Hf", "Sr", "Sr", "Sr", "Sr", "Sr", "Sr", "Sr", "Sr", "Sr", "Sr", "Sr", "Sr", "Sr"], "cell": [[5.797, 0.0, 0.0], [0.0, 5.797, 0.0], [0.0, 0.0, 48.269125]], "positions": [[1.449253, 1.449247, 9e-06], [1.449253, 1.449247, 7.919443], [1.449253, 1.449247, 15.838877], [4.347753, 1.449253, 7.919425], [4.347753, 1.449253, 15.838859], [1.449247, 4.347747, 9e-06], [1.449247, 4.347747, 7.919443], [1.449247, 4.347747, 15.838877], [4.347747, 4.347753, 7.919425], [4.347747, 4.347753, 15.838859], [5.796994, 5.796945, 1.979859], [5.796994, 5.796945, 9.899293], [5.796994, 5.796945, 17.818727], [2.898506, 2.898445, 1.979859], [2.898506, 2.898445, 9.899293], [2.898506, 2.898445, 17.818727], [1.449253, 1.449247, 3.959709], [1.449253, 1.449247, 11.879143], [1.449253, 1.449247, 19.798577], [4.347753, 1.449253, 3.959726], [4.347753, 1.449253, 11.87916], [4.347753, 1.449253, 19.798594], [1.449247, 4.347747, 3.959709], [1.449247, 4.347747, 11.879143], [1.449247, 4.347747, 19.798577], [4.347747, 4.347753, 3.959726], [4.347747, 4.347753, 11.87916], [4.347747, 4.347753, 19.798594], [6e-06, 5.5e-05, 5.939576], [6e-06, 5.5e-05, 13.85901], [2.898494, 2.898555, 5.939576], [2.898494, 2.898555, 13.85901], [2.898494, 2.898555, 21.778444], [-0.0, -0.0, -0.0], [-0.0, -0.0, 7.919434], [-0.0, -0.0, 15.838868], [2.8985, 2.8985, 7.919434], [2.8985, 2.8985, 15.838868], [-0.0, -0.0, 3.959717], [-0.0, -0.0, 11.879151], [-0.0, -0.0, 19.798585], [2.8985, 2.8985, 3.959717], [2.8985, 2.8985, 11.879151], [2.8985, 2.8985, 19.798585], [2.898486, 5.796924, 1.979859], [2.898486, 5.796924, 9.899293], [2.898486, 5.796924, 17.818727], [1.4e-05, 2.898424, 1.979859], [1.4e-05, 2.898424, 9.899293], [1.4e-05, 2.898424, 17.818727], [2.898514, 7.6e-05, 5.939576], [2.898514, 7.6e-05, 13.85901], [5.796986, 2.898576, 5.939576], [5.796986, 2.898576, 13.85901], [5.796986, 2.898576, 21.778444], [1.272989, 1.626382, 23.51575], [1.272989, 1.626382, 31.666729], [1.272989, 1.626382, 39.817708], [4.171489, 1.272118, 24.116625], [4.171489, 1.272118, 32.267604], [4.171489, 1.272118, 40.418583], [4.171489, 1.272118, 0.300437], [1.625511, 4.524882, 23.51575], [1.625511, 4.524882, 31.666729], [1.625511, 4.524882, 39.817708], [4.524011, 4.170618, 24.116625], [4.524011, 4.170618, 32.267604], [4.524011, 4.170618, 40.418583], [4.524011, 4.170618, 0.300437], [0.407673, 0.085514, 25.853933], [0.407673, 0.085514, 34.004912], [0.407673, 0.085514, 42.155891], [2.490827, 2.984014, 25.853933], [2.490827, 2.984014, 34.004912], [2.490827, 2.984014, 42.155891], [1.272989, 1.626382, 28.192115], [1.272989, 1.626382, 36.343094], [1.272989, 1.626382, 44.494073], [4.171489, 1.272118, 27.59124], [4.171489, 1.272118, 35.742219], [4.171489, 1.272118, 43.893198], [1.625511, 4.524882, 28.192115], [1.625511, 4.524882, 36.343094], [1.625511, 4.524882, 44.494073], [4.524011, 4.170618, 27.59124], [4.524011, 4.170618, 35.742219], [4.524011, 4.170618, 43.893198], [5.389327, 5.711486, 21.778443], [5.389327, 5.711486, 29.929422], [5.389327, 5.711486, 38.080401], [5.389327, 5.711486, 46.23138], [3.306173, 2.812986, 29.929422], [3.306173, 2.812986, 38.080401], [3.306173, 2.812986, 46.23138], [-0.0, -0.0, 23.816188], [-0.0, -0.0, 31.967167], [-0.0, -0.0, 40.118146], [2.8985, 2.8985, 23.816188], [2.8985, 2.8985, 31.967167], [2.8985, 2.8985, 40.118146], [2.8985, 2.8985, 0.0], [-0.0, -0.0, 27.891677], [-0.0, -0.0, 36.042656], [-0.0, -0.0, 44.193635], [2.8985, 2.8985, 27.891677], [2.8985, 2.8985, 36.042656], [2.8985, 2.8985, 44.193635], [2.930163, 5.652266, 25.853933], [2.930163, 5.652266, 34.004912], [2.930163, 5.652266, 42.155891], [5.765337, 2.753766, 25.853933], [5.765337, 2.753766, 34.004912], [5.765337, 2.753766, 42.155891], [2.866837, 0.144734, 21.778443], [2.866837, 0.144734, 29.929422], [2.866837, 0.144734, 38.080401], [2.866837, 0.144734, 46.23138], [0.031663, 3.043234, 29.929422], [0.031663, 3.043234, 38.080401], [0.031663, 3.043234, 46.23138]]}, "structure_after_relaxing_A": {"symbols": ["O", "O", "O", "O", "O", "O", "O", "O", "O", "O", "O", "O", "O", "O", "O", "O", "O", "O", "O", "O", "O", "O", "O", "O", "O", "O", "O", "O", "O", "O", "O", "O", "O", "Nb", "Nb", "Nb", "Nb", "Nb", "Nb", "Nb", "Nb", "Nb", "Nb", "Nb", "K", "K", "K", "K", "K", "K", "K", "K", "K", "K", "K", "O", "O", "O", "O", "O", "O", "O", "O", "O", "O", "O", "O", "O", "O", "O", "O", "O", "O", "O", "O", "O", "O", "O", "O", "O", "O", "O", "O", "O", "O", "O", "O", "O", "O", "O", "O", "O", "O", "O", "Hf", "Hf", "Hf", "Hf", "Hf", "Hf", "Hf", "Hf", "Hf", "Hf", "Hf", "Hf", "Hf", "Sr", "Sr", "Sr", "Sr", "Sr", "Sr", "Sr", "Sr", "Sr", "Sr", "Sr", "Sr", "Sr"], "cell": [[5.797, 0.0, 0.0], [0.0, 5.797, 0.0], [0.0, 0.0, 48.269125]], "positions": [[1.400442, 1.432703, -0.247891], [1.449253, 1.449247, 7.919443], [1.413218, 1.415219, 15.831314], [4.347753, 1.449253, 7.919425], [4.314634, 1.483829, 15.853772], [1.431944, 4.401251, -0.266272], [1.449247, 4.347747, 7.919443], [1.414225, 4.382252, 15.827682], [4.347747, 4.347753, 7.919425], [4.314975, 4.314733, 15.850638], [5.87883, 5.811374, 1.956357], [5.796994, 5.796945, 9.899293], [5.781488, 5.789673, 17.823345], [2.827539, 2.947242, 2.037566], [2.898506, 2.898445, 9.899293], [2.800453, 2.903569, 17.802221], [1.472923, 1.467757, 3.992391], [1.449253, 1.449247, 11.879143], [1.454647, 1.391849, 19.878066], [4.314798, 1.471901, 3.942857], [4.347753, 1.449253, 11.87916], [4.31798, 1.473176, 19.724189], [1.412635, 4.37928, 3.996456], [1.449247, 4.347747, 11.879143], [1.4499, 4.404712, 19.887739], [4.391126, 4.384893, 3.945133], [4.347747, 4.347753, 11.87916], [4.298994, 4.349614, 19.752959], [-0.011786, 0.026593, 5.94286], [6e-06, 5.5e-05, 13.85901], [2.908381, 2.932596, 5.952636], [2.898494, 2.898555, 13.85901], [3.00569, 2.844361, 21.711266], [-0.048006, 0.024128, -0.007367], [0.0, 0.0, 7.919434], [0.199438, -0.000214, 15.838029], [2.8985, 2.8985, 7.919434], [3.094479, 2.899806, 15.842808], [0.008503, -0.200184, 3.974294], [0.0, 0.0, 11.879151], [0.181376, 0.004923, 19.803293], [2.889664, 2.686131, 3.958543], [2.8985, 2.8985, 11.879151], [3.104331, 2.907318, 19.786525], [2.894023, 5.738192, 1.994105], [2.898486, 5.796924, 9.899293], [2.999243, 5.801162, 17.787445], [-0.011965, 2.845292, 1.997236], [1.4e-05, 2.898424, 9.899293], [0.110867, 2.900745, 17.811941], [2.903493, -0.05601, 5.970871], [2.898514, 7.6e-05, 13.85901], [5.792446, 2.845447, 5.970747], [5.796986, 2.898576, 13.85901], [5.865098, 2.924093, 21.802797], [1.350144, 1.572056, 23.694044], [1.272989, 1.626382, 31.666729], [1.269609, 1.628178, 39.824029], [4.214648, 1.28772, 24.003127], [4.171489, 1.272118, 32.267604], [4.166017, 1.265817, 40.416299], [4.373798, 1.404391, 0.012442], [1.701012, 4.570856, 23.5823], [1.625511, 4.524882, 31.666729], [1.628432, 4.527731, 39.820065], [4.516362, 4.204352, 24.058067], [4.524011, 4.170618, 32.267604], [4.529695, 4.164338, 40.415666], [4.3987, 4.370993, -0.011214], [0.362116, 0.036734, 25.854091], [0.407673, 0.085514, 34.004912], [0.389001, 0.0811, 42.155372], [2.540764, 3.003656, 25.853938], [2.490827, 2.984014, 34.004912], [2.507202, 2.98955, 42.150627], [1.271534, 1.63193, 28.163477], [1.272989, 1.626382, 36.343094], [1.218938, 1.67543, 44.439206], [4.166134, 1.261184, 27.587494], [4.171489, 1.272118, 35.742219], [4.13938, 1.240086, 43.938497], [1.637342, 4.530197, 28.191669], [1.625511, 4.524882, 36.343094], [1.66831, 4.570985, 44.453135], [4.550014, 4.148583, 27.617886], [4.524011, 4.170618, 35.742219], [4.552399, 4.143043, 43.958604], [5.561794, 5.800802, 21.701341], [5.392652, 5.718663, 29.931129], [5.389327, 5.711486, 38.080401], [5.521439, 5.775766, 46.249998], [3.304976, 2.804192, 29.931371], [3.306173, 2.812986, 38.080401], [3.194882, 2.828079, 46.223098], [0.057768, -0.021695, 23.825629], [0.0, 0.0, 31.967167], [-0.003369, -0.000866, 40.113053], [2.896933, 2.894946, 23.833881], [2.8985, 2.8985, 31.967167], [2.901008, 2.898114, 40.113344], [2.880094, 2.926093, -0.016408], [-0.001908, -0.00128, 27.894478], [0.0, 0.0, 36.042656], [0.015404, -0.006694, 44.185534], [2.911249, 2.905742, 27.894815], [2.8985, 2.8985, 36.042656], [2.878194, 2.888487, 44.187082], [2.930457, 5.680442, 25.80385], [2.930163, 5.652266, 34.004912], [2.925485, 5.646228, 42.161767], [5.783828, 2.763329, 25.825659], [5.765337, 2.753766, 34.004912], [5.76803, 2.7497, 42.165831], [2.992626, 0.069616, 21.81709], [2.868143, 0.148464, 29.923842], [2.866837, 0.144734, 38.080401], [2.893899, 0.082942, 46.272288], [0.035451, 3.043005, 29.917995], [0.031663, 3.043234, 38.080401], [-0.025798, 2.975018, 46.271581]]}}, "run_times": ["r²SCAN relaxation of a strained layer in the DFT code, 4 runs (20 atoms): 17 to 74 s each on 16 vCPUs (AMD EPYC, Intel Xeon).", "r²SCAN bands and permittivity of a strained layer in the DFT code (20 atoms): 127 s on 16 vCPUs (Intel Xeon).", "r²SCAN, HSE06, dielectric-dependent hybrid and spin–orbit levels of a strained layer in the DFT code, 2 runs (20 atoms): 139 to 231 s each on 16 vCPUs (Intel Xeon).", "r²SCAN bands and permittivity of a strained layer in the DFT code (20 atoms): 452 s on 16 vCPUs (Intel Xeon).", "r²SCAN relaxation of the superlattice (120 atoms): 425 s on 16 vCPUs (Intel Xeon)."]}